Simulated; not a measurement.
{"formula": "CaRh2B2", "space_group": "Fddd", "property": "Seebeck coefficient against doping and temperature", "of": {"carriers": "electrons"}, "method": {"name": "Boltzmann equation at a constant relaxation time, on r²SCAN's bands with spin–orbit coupling", "program": "The DFT code and BoltzTraP2 26.3.1", "known_error": "In our tests on six undoped semimetals at 300 K, it had the wrong sign in four, and missed the measured coefficients by 9 to 177 μV/K. In later tests with the DFT code on ScAs and WSi₂, whose bands overlap by over 1 eV, it had the right signs, and missed their small coefficients by up to 7 μV/K. Our only test on a doped crystal whose bands overlap by over 0.1 eV in r²SCAN was Cu₃SbSe₄, which is really a semiconductor, and there it missed measured coefficients by up to 340 μV/K."}, "notes": ["BoltzTraP2 interpolated the bands from 836 k-points that symmetry leaves distinct, and misses further points near the edges by about 9 meV.", "Each mass is that of one parabolic band with as many electrons and the same conductivity or Seebeck coefficient. Those are of the electrons alone, and count the undoped crystal's own among them.", "The values without an axis are for grains of all orientations side by side.", "While one sign of carrier conducts, the coefficient depends on how the relaxation time changes with energy, and not on its length. The second set of values has scattering in proportion to the density of states, which in doped crystals missed measurements by more, nearly always falling short, and sometimes had the wrong sign. Among undoped semimetals it had the measured sign in CoSi, NbP, NbAs, TaAs and ScAs, but on r²SCAN's bands not in Fe₂VAl.", "Doping only moves the Fermi level in the static crystal's bands, which is crude at 10²¹ per cm³. Phonon drag and polarons are left out, and whether the crystal can be so doped or so heated isn't calculated."], "caution": "Some of these results are doubtful; see the notes after them.", "structure": {"origin_choice": 2, "cell": {"a": 5.922, "b": 9.225, "c": 10.515}, "sites": [["Ca", "8a", 0.125, 0.125, 0.125], ["Rh", "16g", 0.125, 0.125, 0.4946], ["B", "16f", 0.125, 0.4489, 0.125]], "relaxed_in": "r²SCAN", "starting_structure": "a measured one from the Crystallography Open Database"}, "values": {"net_doping_per_cm3": [1e+18, 1e+19, 1e+20, 1e+21], "seebeck_coefficient_microvolt_per_K": {"300 K": [8, 8, 7, 2], "600 K": [13, 13, 12, -1], "900 K": [16, 16, 14, -4]}, "seebeck_coefficient_with_scattering_by_density_of_states_microvolt_per_K": {"300 K": [5, 5, 5, 12], "600 K": [12, 12, 12, 17], "900 K": [20, 20, 20, 19]}, "seebeck_coefficient_by_axis_microvolt_per_K": {"a": {"300 K": [-13, -13, -12, -8], "600 K": [-27, -27, -26, -25], "900 K": [-42, -43, -43, -45]}, "b": {"300 K": [15, 15, 15, 12], "600 K": [29, 28, 28, 22], "900 K": [40, 40, 39, 31]}, "c": {"300 K": [32, 32, 31, 7], "600 K": [53, 53, 50, 13], "900 K": [62, 61, 59, 19]}}, "conductivity_over_relaxation_time_1e18_per_ohm_m_s": {"300 K": [110, 110, 110, 100], "600 K": [110, 110, 110, 110], "900 K": [120, 120, 120, 120]}, "conductivity_over_relaxation_time_by_axis_1e18_per_ohm_m_s": {"a": {"300 K": [130, 130, 130, 140], "600 K": [120, 120, 130, 140], "900 K": [130, 130, 130, 150]}, "b": {"300 K": [140, 140, 130, 110], "600 K": [140, 140, 140, 120], "900 K": [150, 140, 140, 130]}, "c": {"300 K": [65, 65, 63, 50], "600 K": [73, 73, 71, 59], "900 K": [85, 85, 83, 73]}}, "undoped_seebeck_coefficient_microvolt_per_K": {"300 K": 8, "600 K": 13, "900 K": 16}, "undoped_seebeck_coefficient_with_scattering_by_density_of_states_microvolt_per_K": {"300 K": 5, "600 K": 12, "900 K": 20}, "undoped_seebeck_coefficient_by_axis_microvolt_per_K": {"a": {"300 K": -13, "600 K": -27, "900 K": -42}, "b": {"300 K": 15, "600 K": 29, "900 K": 40}, "c": {"300 K": 32, "600 K": 53, "900 K": 62}}, "undoped_conductivity_over_relaxation_time_1e18_per_ohm_m_s": {"300 K": 110, "600 K": 110, "900 K": 120}, "undoped_conductivity_over_relaxation_time_by_axis_1e18_per_ohm_m_s": {"a": {"300 K": 130, "600 K": 120, "900 K": 130}, "b": {"300 K": 140, "600 K": 140, "900 K": 150}, "c": {"300 K": 65, "600 K": 73, "900 K": 85}}, "undoped_carriers_of_each_sign_per_cm3": {"300 K": 8.4e+20, "600 K": 9.2e+20, "900 K": 1.1e+21}, "fermi_level_above_the_conduction_band_bottom_eV": {"300 K": [0.34, 0.34, 0.35, 0.43], "600 K": [0.34, 0.34, 0.35, 0.43], "900 K": [0.34, 0.34, 0.35, 0.42]}, "conductivity_mass_in_electron_masses": {"300 K": [0.48, 0.49, 0.49, 0.59], "600 K": [0.52, 0.52, 0.53, 0.61], "900 K": [0.57, 0.57, 0.57, 0.64]}, "seebeck_mass_in_electron_masses": {"300 K": [0.8, 0.81, 0.82, 1.1], "600 K": [0.95, 0.95, 0.97, 1.2], "900 K": [1.1, 1.1, 1.1, 1.3]}, "highest_power_factor_over_relaxation_time_1e10_W_per_m_K2_s": {"600 K": 0.0054, "900 K": 0.15}, "doping_at_that_power_factor_per_cm3": {"600 K": 1e+21, "900 K": 1e+21}, "seebeck_coefficient_at_that_power_factor_microvolt_per_K": {"600 K": -1, "900 K": -4}, "overlap_of_these_bands_eV": 0.58}, "ground_state": {"method": "r²SCAN", "program": "dft", "energy_above_hull_meV_per_atom": 0, "magnetic_order": "none"}, "notes_on_the_results": {"notes": ["The undoped crystal's own electrons and holes change the coefficient by 10 μV/K or more up to 10²¹ per cm³ at 300 K, up to 10²¹ at 600 K and up to 10²¹ at 900 K, and the second set's often at heavier doping and lower temperature too. Those values, of which some even have their sign reversed, hang on the overlap, and on giving electrons and holes the same relaxation time. r²SCAN can close a real gap. HSE06 gives these bands no gap.", "The bands have an overlap of 0.58 eV, against an overlap of 0.62 eV without spin–orbit coupling. A narrow gap or an overlap can change much with the method, and these results with it.", "Within 0.3 eV of their bottom, the conduction bands have minima at a point near k = (0, 0, 0.83) (2 valleys) and at Γ (one valley, 0.04 eV higher). Here k is in the reciprocal axes of the conventional cell. Valleys with a barrier of under 15 meV between them count as one.", "If the real crystal has a gap, even HSE06 may leave it too narrow or closed, since the structure was relaxed without one, which can move the bonds that set it.", "The undoped values hang on the overlap, and the coefficient above all on the assumption that electrons and holes have the same relaxation time.", "The highest power factor is sought among the dopings of 10¹⁷ to 10²¹ per cm³ that give the coefficient the carriers' own sign, and leave the Fermi level within 0.5 eV of the overlap. At 600 and 900 K it is still rising at one of those limits. At 300 K there is no such doping. At 600 and 900 K its coefficient is under 100 μV/K in size, so the carriers' own conduction of heat would leave a poor thermoelectric."]}, "run_times": {"this_property": ["r²SCAN+SOC single point with band energies, 4 runs (10 atoms, 360 k-points): from 21 s (bands at 57 k-points) to 47 s (bands at 290 k-points) on 16 vCPUs (AMD EPYC), summing to 2.3 min.", "BoltzTraP2, band interpolation and Boltzmann transport (10 atoms, 9 bands, 836 irreducible k-points): 40 s on 4 vCPUs (AMD EPYC).", "BoltzTraP2, band interpolation and search for valleys (10 atoms, 9 bands, 836 irreducible k-points): 43 s on 4 vCPUs (AMD EPYC).", "Together these used 42 vCPU-minutes."]}}